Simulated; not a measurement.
{"formula": "Sc8RuIr2", "space_group": "C2/m", "property": "optical response and colour of a metal", "method": {"name": "r²SCAN", "program": "dft", "known_error": "In our tests on 21 metals, its reflectance near 633 nm missed the measured one by 4 percentage points in the median, but by 19 to 28 in copper, TiN and AuAl₂, and in an earlier test by 38 in VN."}, "notes": ["The spectrum is that of independent particles, without local fields or spin–orbit coupling. The free electrons' damping isn't calculated, but taken as 0.1 eV. The transitions between bands are smeared by 0.1 eV, and their lifetimes, which would smooth peaks and dips, are left out.", "A reflectance is a flat surface's at normal incidence, and the colour is that of its mirror reflection in daylight. They and ε are means over polarisations. The film is free-standing and has that mean ε, and the sunlight is AM1.5G. The sphere is far smaller than the wavelength, and a value for a range is a mean over photon energy. The dip is the lowest clear local minimum from 390 to 750 nm, and its place is only rough.", "The lowest plasmon is taken as the first energy at which ε₁ rises through zero with an ε₂ under 2, or under 5 if that zero is sharp. The strongest peak of energy loss can lie far higher. Over 8 eV ε₁ often grazes zero, so the plasmon can be many eV wide, and another zero could have counted. Its energy hasn't been tested against measurement."], "structure": {"cell": {"a": 15.87, "b": 4.61, "c": 6.404, "beta": 108.51}, "sites": [["Sc", "4i", 0.0992, 0, 0.4524], ["Sc", "4i", 0.1653, 0, 0.956], ["Sc", "4i", 0.3012, 0, 0.7028], ["Sc", "4i", 0.4716, 0, 0.2087], ["Ru", "2a", 0, 0, 0], ["Ir", "4i", 0.3177, 0, 0.3094]], "relaxed_in": "r²SCAN", "starting_structure": "a calculated one from the Alexandria database"}, "values": {"unscreened_plasma_energy_of_free_electrons_eV": 2.14, "least_unscreened_plasma_energy_over_polarisations_eV": 1.65, "polarisation_of_plasmon_and_onset": "in the direction in which the crystal conducts best", "lowest_plasmon_eV": 12.77, "interband_onset_eV": null, "reflectance_percent": {"450 nm": 45, "550 nm": 48, "633 nm": 49, "650 nm": 49}, "permittivity_at_633_nm": {"ε1": 5.5, "ε2": 18}, "dip_in_reflectance": {"wavelength_nm": 420, "reflectance_percent": 44}, "interband_ε2": {"0.5 eV": 44, "0.75 eV": 32, "1 eV": 19, "1.25 eV": 16, "1.5 eV": 19, "2 eV": 18, "3 eV": 14, "5 eV": 8.7}, "colour_CIELAB": {"L*": 75, "a*": 0, "b*": 4, "C*": 4}, "sunlight_absorbed_by_an_opaque_piece_percent": 50, "daylight_through_a_10_nm_film_percent": 26, "width_of_hyperbolic_range_eV": 0.0, "absorption_of_a_small_sphere_in_water_um2_per_um3": {"400 to 700 nm": 14, "700 to 1350 nm": 5.7}, "mean_interband_ε2_from_800_to_2500_nm": 24}, "ground_state": {"method": "r²SCAN", "program": "dft", "energy_above_hull_meV_per_atom": 41, "magnetic_order": "none"}, "notes_on_the_results": {"notes": ["The free electrons' plasma energy is 2.14 eV (2.4 along b, 2.3 at 3° from c and 1.7 nearly perpendicular to the bc plane). The plasmon is given for light polarised in the direction in which the crystal conducts best. That polarisation's ε₁ first rises through zero at 0.96 eV, but with an ε₂ of 19 that is too damped to count as a plasmon. The lowest zero that is sharp, or has little loss, is the plasmon at 12.77 eV.", "Up to 8 eV, the mean ε₂ of the transitions between bands has a local peak of 21 at 1.7 eV. For light polarised in the direction in which the crystal conducts best, the ε₂ of the transitions between bands is already over 1 at 0.3 eV, the lowest energy that is looked at, so no onset is given. A clear window, in which it stays under 1 just above the plasmon, is looked for only where the plasmon lies under 5 eV.", "At 633 nm, by axis, ε is −0.68 + 19i at 34° from c, 8.5 + 16i along b and 8.6 + 19i at 53° from a. Depending on the polarisation, the reflectance runs from 45 to 54%, a contrast of 9 points.", "The absorption of a small sphere of it in water has no strong, clear peak between 0.5 and 5 eV, but rises to 60 μm² per μm³ by 5 eV. The sphere's plasmon needs ε₁ near −3.5 and a small ε₂.", "From 1.83 eV to 2.17 eV, ε₁ is negative for one polarisation and positive for another, and that is the widest of several such stretches. But to count as hyperbolic it has to be larger in size than ε₂ in both, and no such range is 0.05 eV wide. Within that stretch it comes nearest at 2.08 eV, where ε is −0.88 + 17i at 33° from a and 8.4 + 17i along b."]}, "run_times": {"this_property": ["r²SCAN single point with independent-particle optics (11 atoms, 315 k-points, 189 bands, k·p interpolation between the k-points): 83 s on 16 vCPUs (AMD EPYC)."]}}